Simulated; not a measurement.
{"property": "capture of carriers at a defect's level", "host": "monoclinic HfO₂", "formula": "HfO2", "space_group": "P2_1/c", "defect": "C on a site of O next to Si on a site of Hf", "symbol": "C_O–Si_Hf", "level": "(+1/0)", "lies_on": "site 1 of O's 2 kinds (4 Hf at a mean 2.20 Å in the crystal)", "series": ["Capture at the levels of C_O–Si_Hf in monoclinic HfO₂", "Capture at the (+1/0) level of C_O in monoclinic HfO₂, alone and with a neighbouring defect", "Capture at the (+1/0) level of Si_Hf in monoclinic HfO₂, alone and with a neighbouring defect"], "method": "Every value is calculated by DFT, and not measured, in our plane-wave PAW DFT code. Each is under its method's name: the screened hybrid HSE06; DD-r²SCAN, which is r²SCAN with a share of 1/ε∞ = 0.22 of unscreened exact exchange; the middle-range hybrid HISS; or plain r²SCAN, whose gap is too narrow. The cell has 144 sites, on r²SCAN's lattice, with one mean-value k-point and smooth cutoffs centred on 510 eV (HSE06 and HISS) and 540 eV (DD-r²SCAN and r²SCAN). Each charge's start came from a search of many sites, shapes and spins in r²SCAN and HSE06, on an earlier build. HSE06 relaxed those starts. To find two states that a downhill path joins, one charge's structure is then given the other charge and relaxed. Each method relaxed both states at those spins, and followed each along the line through the minima, with closed shells kept unpolarised. Lower electronic states were searched for at both minima's structures, and not at the other points. The points take a looser SCF tolerance than the default, which moved a test's energy by under 0.2 meV. Where the carrier leaves its orbital on the defect, the difference of the two curves is extended as a straight line. Levels have Kumagai and Oba's correction (Phys. Rev. B 89, 195205), and count from that method's own band edges. The ions beyond the cell are added, as a second vibration that a point charge displaces, to the relaxation energies, Huang–Rhys factors, light, barriers and cross-sections. Cross-sections follow Alkauskas, Yan and Van de Walle (Phys. Rev. B 90, 075202), on each method's anharmonic curves. All take HSE06's electron–phonon coupling with the bands within 26 meV of the edge, uncorrected for the cell's charge, and a point charge's Sommerfeld factor at HSE06's harmonic mean mass. That analysis is by our own code. There is no spin–orbit coupling, dispersion term, vibrational entropy or narrowing of the gap by vibrations.", "lab_check": {"result": "This kind missed most of the marks that were set before it was compared with measurements. Only its levels passed. The figures are HSE06's, mostly for Si, Ge and GaN, and no gate oxide or silicon nitride was checked.", "levels": "Passed in HSE06 and DD-r²SCAN, and missed in the other two. 55 of 57 were found, and missed by 0.13 eV on average (10% of the gap), and by up to 0.67. DD-r²SCAN's missed by 0.13, HISS's by 0.18 and r²SCAN's by 0.28. Differences within a host missed by 0.14 eV, which is 90% of their mean size, though those over 0.2 eV had the right sign in 93% of pairs. The only three in oxides (Ga₂O₃ and ZnO) were all about 0.4 eV too shallow (34 to 71% of their depth). HSE06's gaps of GaN and AlN are 8% too narrow, and the other hybrids' 5 to 16% too wide. Oxides' gaps may be further off.", "relaxation_energies": "Missed. 20 were too large by 0.17 eV on average (53% of the measured mean), as an offset and not a factor, and the other hybrids' were larger still. In GaN about 0.07 eV of that comes from how the measured ones are defined. Changes within a host were good to 28%, and those over 0.1 eV had the right sign in 96% of pairs. Ten phonon energies were 37% too low, largely as they leave out the ions beyond the cell.", "light": "Missed. All 16 energies were too low, by 0.45 eV on average (17%; DD-r²SCAN's missed by 12% and HISS's by 11%) and by up to 1.3 in ZnO, though changes over 0.2 eV within a host all had the right sign. Ten widths in GaN were within 11% on average, but their order was unreliable.", "cross_sections": "Missed badly. 30 of 44 got a value. The 16 that release under three times their relaxation energy were off by a median factor of 10, and by up to 10⁵. The other 14 were off by a median factor of about 6,000, and by up to 10¹⁰ or more, nearly all too low, as were all 7 at attractive centres.", "barriers": "Missed. The cross-sections' own had a value for only 11, which missed by 0.02 eV on average, or as much as their size. Of the 16 classical barriers on the curves, 8 were under 0.1 eV, and the rest were 0.12 to 2.3 eV. So a high barrier or a small cross-section here doesn't show that the real capture is slow."}, "known_error": "A random sample, of 69 levels of 25 defects, was repeated in HSE06 in a cell about twice as large, at one k-point. In gaps over 2 eV the levels moved by 0.3% of the gap on average, the relaxation energies by 1.5% of their mean and the barriers by 5% of theirs. In narrower gaps those were 1.3%, 7% and 27%, the last mostly in a few cases. Cross-sections typically moved under twofold, but at worst by over 10⁵ (in Ge). By the later, fuller set of those repeats, about one in nine distances between the minima, and one in seven Huang–Rhys factors, moved by 10% or more. Searching 26 crossings in all coordinates changed their barriers by about 20% of their mean, and lowered 5 by over 0.1 eV. In a small cell, VASP's HSE06 repeated 172 sums of the two relaxation energies to 0.3% of their mean in the wider gaps, and to 0.5% in the narrower. In one more it ended in another electronic state, and was 55% higher. A barrier that rests on an extended curve is rough. Searching 61 defects again, with three times the random moves, found a lower state at 7 of their 183 stable charges (4%).", "definitions": "Q is the mass-weighted distance along the straight line from the higher charge's minimum (x = 0) to the lower's (x = 1). A charge's relaxation energy is its energy at the other's structure above its own minimum. Its phonon energy is from the cell's curvature along Q about that minimum, and its Huang–Rhys factor counts the phonons in its relaxation. A barrier on the curves is the least classical energy at which the two states meet, with the carrier at its band's edge. Tunnelling or a crossing off the line can make a real activation energy far lower, and a repulsive centre's field adds to it. Marcus's is (released − λ)²/4λ, for the mean relaxation energy λ, where the two are within twofold. A capture is inverted if it releases more than the final charge's relaxation energy. Light's energies are vertical ones, between the level and that band's edge. They're given where they lie in the gap and both charges keep the carrier on the defect, and don't show that it glows. A width is at half height, for a Gaussian. It takes one vibration along the line for all those in the cell, and so is narrower than they would give wherever soft and stiff ones both take part. A cross-section is for direct capture by many phonons alone, into one final structure, and is the coefficient over √(3kT/m), with the density-of-states mass. It leaves out capture through excited or hydrogen-like states, other vibrations, Auger capture and light, so a real one can be far larger. The carrier is taken to be in its band, though many oxides trap holes by themselves. A host's atom between the sites, with an empty site beside it, has sometimes just swung aside by about 1 Å, with its bonds whole. A small v is a vacancy.", "notes_with_values_in_HSE06_unless_they_name_another_method": ["In this host HSE06 traps a hole with no defect, about 0.11 eV from its band's edge. So a defect binds one only by as much as its level is deeper than that.", "Some of these results are doubtful; see the notes after them."], "band_gap_eV": {"HSE06": 5.72, "DD-r²SCAN": 6.58, "HISS": 6.58, "r²SCAN": 4.59}, "level_above_valence_band_eV": {"HSE06": 3.57, "DD-r²SCAN": 4.13, "HISS": 4.28, "r²SCAN": 2.8}, "distance_between_the_minima_u½Å": {"HSE06": 2.79, "DD-r²SCAN": 2.82, "HISS": 2.84, "r²SCAN": 2.73}, "longest_move_of_an_atom_Å": {"HSE06": 0.15, "DD-r²SCAN": 0.16, "HISS": 0.16, "r²SCAN": 0.16}, "part_of_each_relaxation_energy_from_ions_beyond_the_cell_eV": 0.28, "states": [{"charge": 1, "net_spin_μB": 1, "structure_in_HSE06": "One Si lies 0.64 Å from a 7-fold site of Hf, with 3 O at 1.63 to 1.67 Å and 1 C at 1.85 Å. One C lies between the sites, with 1 O at 1.43 Å, 1 Si at 1.85 Å and 2 Hf at 2.37 to 2.75 Å. A 4-fold site of O is empty, 2.56 Å from the Si and 1.19 Å from the C. Those two atoms are 1.85 Å apart.", "relaxation_energy_eV": {"HSE06": 1.22, "DD-r²SCAN": 1.27, "HISS": 1.31, "r²SCAN": 1.17}, "phonon_energy_meV": {"HSE06": 33, "DD-r²SCAN": 33, "HISS": 33, "r²SCAN": 33}, "Huang_Rhys_factor": {"HSE06": 32.0, "DD-r²SCAN": 33.0, "HISS": 34.0, "r²SCAN": 31.0}}, {"charge": 0, "net_spin_μB": 0, "structure_in_HSE06": "One Si lies 0.59 Å from a 7-fold site of Hf, with 3 O at 1.65 to 1.70 Å and 1 C at 1.81 Å. One C lies between the sites, with 1 O at 1.60 Å, 1 Si at 1.81 Å and 2 Hf at 2.25 to 2.55 Å. A 4-fold site of O is empty, 2.44 Å from the Si and 1.05 Å from the C. Those two atoms are 1.81 Å apart.", "relaxation_energy_eV": {"HSE06": 1.15, "DD-r²SCAN": 1.19, "HISS": 1.23, "r²SCAN": 1.1}, "phonon_energy_meV": {"HSE06": 30, "DD-r²SCAN": 31, "HISS": 31, "r²SCAN": 30}, "Huang_Rhys_factor": {"HSE06": 32.0, "DD-r²SCAN": 33.0, "HISS": 34.0, "r²SCAN": 30.0}}], "electron_capture": {"reaction": "C_O–Si_Hf(+1) + e⁻ → C_O–Si_Hf(0)", "centre": "attractive", "energy_released_eV": {"HSE06": 2.15, "DD-r²SCAN": 2.45, "HISS": 2.29, "r²SCAN": 1.78}, "Marcus's_barrier_eV": {"HSE06": 0.2, "DD-r²SCAN": 0.3, "HISS": 0.21, "r²SCAN": 0.09}, "emitted_light_eV": {"HSE06": 1.0, "DD-r²SCAN": 1.26, "HISS": 1.07, "r²SCAN": 0.69}, "its_width_at_0_K_eV": {"HSE06": 0.52, "DD-r²SCAN": 0.53, "HISS": 0.53, "r²SCAN": 0.5}, "absorbed_light_that_frees_the_carrier_eV": {"HSE06": 3.37, "DD-r²SCAN": 3.72, "HISS": 3.6, "r²SCAN": 2.95}, "doubts_on_the_cross_section": "An attractive centre often captures much faster through its hydrogen-like states.", "direct_multiphonon_cross_section_at_300_K_cm²": {"HSE06": 5.3e-18, "DD-r²SCAN": 2.7e-19, "HISS": 3.6e-18, "r²SCAN": 9.1e-17}, "its_range_among_the_hybrids_in_decades": 1.3, "in_HSE06": {"coupling_eV_per_u½Å": 0.003, "coupling_taken_at": "C_O–Si_Hf(0)", "Sommerfeld_factor_at_300_K": 10.0, "coefficient_at_300_K_cm³_per_s": 4.9e-11, "cross_section_cm²": {"150 K": 3e-18, "450 K": 1.1e-17}, "its_activation_energy_near_300_K_eV": 0.04}}, "hole_capture": {"reaction": "C_O–Si_Hf(0) + h⁺ → C_O–Si_Hf(+1)", "centre": "neutral", "energy_released_eV": {"HSE06": 3.57, "DD-r²SCAN": 4.13, "HISS": 4.28, "r²SCAN": 2.8}, "Marcus's_barrier_eV": {"HSE06": 1.19, "DD-r²SCAN": 1.71, "HISS": 1.8, "r²SCAN": 0.62}, "emitted_light_eV": {"HSE06": 2.34, "DD-r²SCAN": 2.86, "HISS": 2.98, "r²SCAN": 1.63}, "its_width_at_0_K_eV": {"HSE06": 0.54, "DD-r²SCAN": 0.55, "HISS": 0.56, "r²SCAN": 0.53}, "absorbed_light_that_frees_the_carrier_eV": {"HSE06": 4.72, "DD-r²SCAN": 5.32, "HISS": 5.51, "r²SCAN": 3.9}, "direct_multiphonon_cross_section_at_300_K_cm²": {"HSE06": "under 1e-24", "DD-r²SCAN": "under 1e-24", "HISS": "under 1e-24", "r²SCAN": 1.6e-21}, "in_HSE06": {"coupling_eV_per_u½Å": 0.0062, "coupling_taken_at": "C_O–Si_Hf(+1)", "Sommerfeld_factor_at_300_K": 1.0}}, "agreement_between_methods": {"the_level_lies": {"in the gap's upper half": "HSE06, DD-r²SCAN, HISS and r²SCAN"}, "the_lower_barrier_on_the_curves_is": {"the electron's": "HSE06, DD-r²SCAN, HISS and r²SCAN"}, "the_electron's_capture_is": {"inverted": "HSE06, DD-r²SCAN, HISS and r²SCAN"}, "the_hole's_capture_is": {"inverted": "HSE06, DD-r²SCAN, HISS and r²SCAN"}, "range_of_λ_among_the_hybrids_as_percent_of_its_mean": 6}, "atoms_in_HSE06": {"orbital_that_takes_the_carrier": "By Löwdin's projections at x = 0.5 and one k-point, which can make like atoms differ, it has 61% on C1 (mostly p), 8% on O1 (mostly p) and 5% on Hf1 (mostly d), and 1% on the half of the atoms that is furthest from the defect.", "bonds_and_near_distances_that_change_most_Å_from_+1_to_0": ["Hf1–C1 2.747 → 2.553", "O1–C1 1.434 → 1.601", "Hf2–C1 2.366 → 2.254", "Hf5–O1 2.371 → 2.261", "Hf1–O10 2.047 → 2.121", "Hf4–O1 2.298 → 2.239"], "columns": "atom | place at x = 0, in Å from the defect's middle | move to x = 1, in Å | moments at x = 0 and 1, in μB | Bader charges likewise", "nearest_atoms": ["Si1 | 0.87 0.70 0.90 | -0.04 -0.07 -0.09 | 0.07 0.00 | 3.19 3.17", "C1 | -0.48 0.22 -0.27 | 0.01 -0.14 -0.05 | 0.59 0.00 | -0.80 -1.40", "O1 | -0.93 1.45 -0.85 | -0.04 0.07 0.01 | 0.13 0.00 | -1.27 -1.22", "O2 | 2.03 -0.44 1.02 | 0.01 -0.02 -0.01 | 0.01 0.00 | -1.54 -1.54", "O3 | 1.44 2.03 0.10 | 0.00 -0.03 -0.02 | 0.01 0.00 | -1.54 -1.53", "O4 | 0.97 1.18 2.49 | -0.03 -0.03 -0.07 | 0.00 0.00 | -1.54 -1.53", "Hf1 | -1.99 -1.98 0.40 | 0.04 0.10 -0.01 | 0.03 0.00 | 2.74 2.71", "Hf2 | -1.60 0.11 -2.35 | 0.05 0.01 0.05 | 0.03 0.00 | 2.70 2.67", "Hf3 | 0.77 -2.53 -1.89 | -0.01 0.04 0.00 | 0.01 0.00 | 2.72 2.72", "O5 | -2.64 -1.41 -1.53 | -0.01 0.01 -0.02 | 0.00 0.00 | -1.37 -1.37", "O6 | 0.01 -1.02 -3.18 | 0.01 -0.01 -0.06 | 0.01 0.00 | -1.42 -1.42", "O7 | -0.84 -3.47 -0.87 | 0.01 0.00 -0.01 | 0.00 0.00 | -1.42 -1.42", "O8 | -0.93 -1.10 2.03 | -0.03 0.00 0.07 | 0.03 0.00 | -1.36 -1.36", "O9 | -1.46 1.80 1.88 | -0.06 0.01 0.04 | 0.01 0.00 | -1.37 -1.37", "Hf4 | 0.71 2.73 -1.84 | -0.03 -0.05 0.01 | 0.02 0.00 | 2.79 2.78", "Hf5 | -2.00 3.14 0.42 | 0.01 -0.04 -0.01 | 0.01 0.00 | 2.76 2.77", "O10 | -3.67 -3.10 0.10 | 0.01 0.02 -0.01 | 0.00 0.00 | -1.35 -1.36"]}, "curves_in_HSE06": {"columns": "x | Q in u½Å | the cell's energy in eV above its own minimum, of C_O–Si_Hf(+1) | of C_O–Si_Hf(0). Brackets mark a point that the curve leaves out, as one charge's electrons are changing their state there or before it, and a dash one that wasn't obtained.", "points": ["-1.55 | -4.33 | 2.605 | (5.195)", "-1.15 | -3.22 | 1.408 | (3.898)", "-0.77 | -2.14 | 0.609 | 2.690", "-0.38 | -1.06 | 0.146 | 1.652", "0.00 | 0.00 | 0.000 | 0.867", "0.25 | 0.70 | 0.061 | 0.487", "0.50 | 1.40 | 0.241 | 0.216", "0.75 | 2.09 | 0.535 | 0.054", "1.00 | 2.79 | 0.939 | 0.000", "1.40 | 3.91 | 1.811 | 0.140", "1.83 | 5.11 | 3.026 | 0.601", "2.27 | 6.33 | 4.532 | 1.401", "2.73 | 7.61 | (6.107) | 2.600"]}, "host_crystal": {"primitive_cell_Å": ["5.1136 0.0000 -0.0068", "0.0000 5.1816 0.0000", "-0.8647 0.0000 5.2237"], "supercell_matrix": [[-1, 2, -1], [1, 2, 1], [2, -1, -1]], "nearest_image_Å": 12.4, "means_over_directions_in_r²SCAN": {"optical_permittivity": 4.55, "static_permittivity": 17.6, "mean_longitudinal_optical_phonon_meV": 83}, "masses_of_one_band_and_valley_in_HSE06": {"electron": {"density_of_states": 1.6, "harmonic_mean": 1.3}, "hole": {"density_of_states": 3.1, "harmonic_mean": 2.7}}}, "notes_on_the_results": {"notes_with_values_in_HSE06_unless_they_name_another_method": ["In C_O–Si_Hf(+1), C has left its site.", "C_O–Si_Hf(+1) is never the lowest charge (a negative U), by at least 0.02 eV: +2 and -2 are equal at 3.44 eV from the valence band's edge, though their lowest states and its own aren't all on one kind of site.", "In C_O–Si_Hf(0), C has left its site.", "C_O–Si_Hf(0) is never the lowest charge (a negative U), by at least 0.15 eV: +2 and -2 are equal at 3.44 eV from the valence band's edge, though their lowest states and its own aren't all on one kind of site."]}, "run_times": ["HSE06 relaxation and search for lower electronic states in our DFT code, 3 runs (144 atoms): 33 to 34 s each on one H100.", "HSE06 in our DFT code: both charges' relaxations, the points of both curves, and the searches for lower electronic states (144 atoms): 233 s on one H100.", "HSE06 relaxation of the perfect supercell, and band edges in the primitive cell, in our DFT code (144 atoms): 19 s on one H200.", "HSE06 electron–phonon couplings with the band edges in our DFT code (144 atoms): 171 s on one H100.", "DD-r²SCAN in our DFT code: both charges' relaxations, the points of both curves, and the searches for lower electronic states (144 atoms): 307 s on one H100.", "DD-r²SCAN relaxation of the perfect supercell, and band edges in the primitive cell, in our DFT code (144 atoms): 17 s on one H200.", "HISS in our DFT code: both charges' relaxations, the points of both curves, and the searches for lower electronic states (144 atoms): 318 s on one H100.", "HISS relaxation of the perfect supercell, and band edges in the primitive cell, in our DFT code (144 atoms): 49 s on one H200.", "r²SCAN in our DFT code: both charges' relaxations, the points of both curves, and the searches for lower electronic states (144 atoms): 1,585 s on 32 vCPUs (Intel Xeon 6975P-C).", "r²SCAN relaxation of the perfect supercell, and band edges in the primitive cell, in our DFT code (144 atoms): 20 s on 32 vCPUs (AMD EPYC)."]}